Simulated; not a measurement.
{"molecule": "TaF4(NHtBu)", "what": "The cross section and rate for the ionisation of (tert-butylamido)tetrafluorotantalum by electrons, with its polarisability, in the gas", "formula": "C4H10F4NTa", "ligands": {"NHtBu": "tert-butylamido"}, "about": "Each species is calculated as one molecule in vacuum, in its lowest form found. Molecules are chosen to fill series, and some have never been made.", "series": ["The ions of TaF4X, in the gas"], "method": {"structure": "The lowest form found of the neutral, a singlet, from starts that the learned potential OrbMol-v2 proposed. It was relaxed in ωB97X-D3(BJ), in PySCF.", "cross_section": "The binary-encounter-Bethe (BEB) model of Kim and Rudd (Phys. Rev. A 50, 3954), a formula with no fitted constant, on the binding and kinetic energies of Hartree–Fock orbitals from PySCF 2.15.1. Those are in def2-TZVP. The level with the largest share (99%) of the orbital that ωB97X-D3(BJ)'s ion lacks is moved to ωB97M-V's vertical ionisation energy, as is any that lies above that, and the others keep Hartree–Fock's energies, which are often too deep. The rates depend strongly on those levels, so they're rougher than the peak. It's the total over all the ions that a collision gives, but leaves out excitation followed by autoionisation. Orbitals of like energies are listed together. Atoms beyond Ne have that basis uncontracted, and SBKJC core potentials, after Huo and Kim (Chem. Phys. Lett. 319, 576). Ionisation from those cores is left out.", "on_G₀W₀'s_levels": "The same sum, on ωB97X-D3(BJ)'s orbitals in that basis, with their binding energies from PySCF's G₀W₀ (density-fitted, by analytic continuation), and with no level moved. Each estimates a band of the photoelectron spectrum, without spin–orbit coupling, though beyond about 20 eV a real band often breaks up into satellites. Levels that DFT puts deeper than 40 eV only keep DFT's energies, and are marked so. A level's make-up is Löwdin's, in the free atoms' orbitals.", "dipole_and_polarisability": "ωB97M-V without its VV10 term, in PySCF, with all electrons in x2c-TZVPPall and diffuse functions. The polarisability is the electronic part alone, from the dipole in small static fields."}, "checks_against_measurements": ["On 1 measured peak cross section of a transition metal's compound, BEB on Hartree–Fock's levels is off by 0.30 Å² (2.0%), but that is too few to judge. BEB on G₀W₀'s levels is off by 9.7%.", "The rates, and the cross sections away from the peak, aren't checked.", "On 23 measured first photoelectron bands of transition metals' compounds (mostly closed shells), G₀W₀ is off by a mean of 0.25 eV (2.6%) and at most 0.7 eV, which passes the limit of 5% that was set beforehand. Their deeper levels aren't checked.", "On 16 measured polarisabilities (of hydrides, halides, three metallocenes and OsO4), ωB97M-V is off by a mean of 0.31 Å³ (3.6%), which passes the limit of 6% that was set beforehand, as do its trends. It had no case like this one, so this counts as unchecked."], "vertical_ionisation_energy_eV": {"ωB97M-V": 10.09, "PBE0-D3(BJ)": 9.9, "r²SCAN-D4": 9.73, "B2GP-PLYP-D3(BJ)": 10.14}, "Hartree–Fock_orbitals_[binding_eV,kinetic_eV,electrons]": [[11.5, 43.2, 2, "moved to the ionisation energy"], [13.1, 37.4, 2], [13.7, 33.3, 2], [14.3, 38.9, 2], [14.5, 29.1, 2], [14.8, 31.3, 2], [15.3, 28.7, 2], [16.1, 31.3, 2], [17.0, 81.5, 4], [17.1, 31.9, 2], [17.1, 67.1, 2], [17.4, 80.7, 4], [17.7, 57.6, 2], [17.8, 81.3, 2], [18.2, 66.8, 4], [18.9, 78.2, 2], [19.0, 55.6, 2], [19.3, 71.8, 2], [19.4, 79.1, 2], [20.0, 78.0, 2], [21.3, 38.1, 2], [25.9, 34.8, 4], [28.6, 42.0, 2], [33.0, 45.2, 2], [41.8, 107.1, 4], [42.8, 104.4, 4], [53.7, 47.6, 6], [92.3, 36.2, 2], [306.1, 435.9, 8], [424.1, 601.8, 2], [715.4, 1013.4, 8]], "BEB_cross_section_Å²": {"12 eV": 0.208, "15 eV": 0.79, "20 eV": 3.58, "30 eV": 9.63, "50 eV": 15.6, "70 eV": 17.8, "100 eV": 18.3, "200 eV": 15.8, "500 eV": 9.93, "1000 eV": 6.2}, "its_peak": {"eV": 95, "Å²": 18.3}, "BEB_rate_coefficient_for_Maxwellian_electrons_m³_per_s": {"kT = 2 eV": {"value": 1.5e-16, "with_the_methods'_highest_and_lowest_ionisation_energies": [1.5e-16, 1.7e-16]}, "kT = 3 eV": {"value": 1.6e-15, "with_the_methods'_highest_and_lowest_ionisation_energies": [1.5e-15, 1.7e-15]}, "kT = 5 eV": {"value": 1.4e-14, "with_the_methods'_highest_and_lowest_ionisation_energies": [1.3e-14, 1.4e-14]}, "kT = 10 eV": {"value": 9.2e-14, "with_the_methods'_highest_and_lowest_ionisation_energies": [9.2e-14, 9.4e-14]}}, "on_G₀W₀'s_levels": {"G₀W₀_levels_[binding_eV,kinetic_eV,electrons,make-up]": [[10.4, 46.3, 2, "62% N 2p"], [12.2, 39.5, 2, "66% C 2p"], [12.8, 34.1, 2, "61% C 2p, 28% H 1s"], [13.2, 43.0, 2, "40% C 2p, 25% N 2p"], [13.6, 31.8, 2, "55% C 2p, 39% H 1s"], [13.8, 35.1, 2, "46% C 2p, 34% H 1s"], [14.3, 67.1, 2, "62% F 2p, 22% C 2p"], [14.4, 57.5, 2, "48% F 2p, 31% C 2p"], [14.8, 84.8, 4, "94% F 2p"], [14.9, 77.2, 4, "82% F 2p"], [15.0, 53.0, 2, "40% F 2p, 30% C 2p"], [15.3, 79.6, 2, "92% F 2p"], [15.7, 60.5, 2, "61% F 2p, 22% C 2p"], [15.8, 34.0, 2, "58% C 2p, 22% H 1s"], [15.8, 69.2, 2, "73% F 2p"], [16.3, 37.9, 2, "40% C 2p, 20% N 2p"], [16.3, 71.4, 2, "69% F 2p"], [16.7, 69.0, 2, "78% F 2p, 20% Ta 5d"], [16.7, 79.1, 2, "86% F 2p"], [17.1, 55.4, 2, "42% F 2p, 21% C 2p"], [17.2, 62.7, 2, "53% F 2p"], [19.2, 38.8, 2, "25% H 1s, 25% N 2p"], [22.9, 35.5, 4, "47% C 2s, 32% H 1s"], [24.8, 43.2, 2, "36% C 2s, 21% N 2s"], [28.1, 45.4, 2, "37% N 2s, 31% C 2s"], [35.8, 109.4, 4, "93% F 2s"], [36.5, 105.4, 4, "86% F 2s"], [48.1, 46.7, 6, "95% Ta 5p", "DFT's"], [82.4, 36.6, 2, "97% Ta 5s", "DFT's"], [280.1, 435.5, 8, "99% C 1s", "DFT's"], [392.8, 601.3, 2, "100% N 1s", "DFT's"], [673.7, 1012.9, 8, "100% F 1s", "DFT's"]], "BEB_cross_section_Å²": {"12 eV": 0.158, "15 eV": 1.13, "20 eV": 5.27, "30 eV": 12.2, "50 eV": 18.8, "70 eV": 21.0, "100 eV": 21.5, "200 eV": 18.3, "500 eV": 11.4, "1000 eV": 7.06}, "its_peak": {"eV": 91, "Å²": 21.5}, "BEB_rate_coefficient_for_Maxwellian_electrons_m³_per_s": {"kT = 2 eV": 1.9e-16, "kT = 3 eV": 2.1e-15, "kT = 5 eV": 1.8e-14, "kT = 10 eV": 1.2e-13}, "agreement": "Its first level, at 10.37 eV, is 3% above ωB97M-V's vertical ionisation energy. Its peak is 17% above that on Hartree–Fock's levels, and its rate at kT = 3 eV is 37% above theirs."}, "in_ωB97M-V": {"dipole_moment_D": 3.63, "mean_polarisability_Å³": 14.6}, "atoms_in_ωB97X-D3(BJ)_Å": "Ta 0.000 0.000 0.000; F 0.758 -0.595 1.611; F -1.789 -0.157 -0.546; F -0.410 1.650 0.819; F 0.381 -1.677 -0.785; C 2.358 2.805 -0.332; C 1.649 2.222 -1.560; C 2.626 2.146 -2.739; C 0.433 3.073 -1.943; N 1.208 0.831 -1.265; H 2.722 3.822 -0.549; H 1.674 2.865 0.527; H 3.220 2.180 -0.052; H 3.501 1.527 -2.484; H 2.986 3.151 -3.002; H 2.135 1.717 -3.628; H -0.282 3.138 -1.110; H -0.081 2.640 -2.815; H 0.750 4.096 -2.200; H 1.636 0.154 -1.886", "run_times": ["ωB97X-D3(BJ) relaxations of a neutral species, with its vibrations, and its single points in four functionals and with spin–orbit coupling, and its ions at that structure, its Hartree–Fock orbitals and its dipole in small fields, in PySCF (20 atoms): 1,294 s on 16 vCPUs (Intel Xeon).", "ωB97X-D3(BJ) single points of a neutral and its cation, with the neutral's Hartree–Fock orbitals and G0W0 levels, in PySCF (20 atoms): 213 s on 16 vCPUs (Intel Xeon)."]}